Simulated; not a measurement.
{"material": "Cmcm ScGe₂(010) on P6₃/mcm Hf₅Al₃N(10-10)", "family": "joints between two conductors", "design": {"substrate": "Hf5Al3N", "film": "ScGe2", "fit": 1}, "method": "One abrupt interface between two stoichiometric slabs in vacuum, at 0 K, with the film strained to the substrate. Indices are on the axes of each space group's standard setting. Each crystal was relaxed beforehand in r²SCAN+rVV10 in VASP. The learned potential PET-MAD ranked its faces and endings, and with D3 chose the arrangement, and but for magnetic metals and some other magnets set the film's thinning and inner displacements and each slab's far face, which DFT holds as they are. r²SCAN+rVV10 in our DFT code (PAW, 480 eV, dipole correction) relaxed up to 6 Å on each side of the interface, and the same atoms of each slab alone, for up to three pairs of endings. The values are those of the pair with the highest work of separation less the cost of its two cuts, which is the potential's less what the bare slabs gain in DFT.", "check_against_measurements": {"summary": "The works were compared with published values for 30 pairs. The 6 pairs of solid elements, whose values rest on estimated surface energies, were 0.27 J/m² off (root mean square), but the 24 of a metal on a carbide, nitride or boride, mostly measured as liquid drops and then raised by 28% (the median by which the solid metals' calculated surface energies exceed their liquids' measured surface tensions), were 1.3 J/m² too high on average, and their differences hardly beat predicting none (1.15 against 1.26 J/m²). The work functions of 41 faces, nearly all of elements, were 0.31 eV off, and 0.11 eV too low on average. Works between other compounds, and the distance, are unchecked. About a fifth of the library was added after this comparison: most of its magnets, ordered alloys and semimetals, every crystal of over 24 atoms, and those with Pr, Nd or a noble gas.", "properties": {"work of separation": {"bar": "missed, with an error in a change of 1.18 J/m², against a bar of 0.45 and 1.44 for predicting no change", "least_change_taken_as_resolved": "1.45 J/m²"}, "contact potential": {"bar": "missed, with an error in a change of 0.41 eV, against a bar of 0.30 and 0.82 for predicting no change", "least_change_taken_as_resolved": "0.45 eV"}}}, "warnings": ["Nothing tests how far the two crystals would react in time, or whether this interface could be grown. Other faces, endings or oxygen contents can give very different values."], "substrate": {"formula": "Hf5Al3N", "space_group": "P6_3/mcm", "lattice_lengths_A": [8.031, 8.031, 5.629], "face": "(10-10)", "cells_in_the_ending": 1, "outer_planes_before_relaxing": "Al₂, Hf₂ at 0.5 Å, Hf₂ at 1.2 Å, Hf₂Al₂N₂ at 2.8 Å", "on_the_relaxed_bare_face": "each element's outermost atom lies at a depth of 0.0 Å for Al, 0.6 Å for Hf and 2.9 Å for N", "bare_work_function_eV": 4.71}, "film": {"formula": "ScGe2", "space_group": "Cmcm", "lattice_lengths_A": [3.868, 14.955, 3.777], "face": "(010)", "cells_in_the_ending": 1, "outer_planes_before_relaxing": "Ge₂, Sc at 2.2 Å, Ge at 2.9 Å", "on_the_relaxed_bare_face": "each element's outermost atom lies at a depth of 0.0 Å for Ge and 2.4 Å for Sc", "note": "The lattice lengths are the unstrained crystal's, and the bare levels the strained film's.", "bare_work_function_eV": 5.04}, "fit": "6 cells of ScGe₂(010) on 2 of Hf₅Al₃N(10-10), with [100] along [1-210], in 90.4 Å² and 144 atoms; the film is strained by +3.8% and −0.7% in the plane and −1.4% along its normal", "values": {"work_of_separation_J_per_m2": 3.26, "shortest_distance_across_A": 2.42, "contact_potential_eV": 0.33}, "standard_errors": {}, "definitions": {"work_of_separation_J_per_m2": "The energy to part the interface into two relaxed slabs, with the film still strained.", "shortest_distance_across_A": "The shortest distance between an atom of the substrate and one of the film.", "contact_potential_eV": "The film's work function less the substrate's, on the bare faces that join."}, "search": ["the learned potential PET-MAD, with D3's dispersion, relaxed 32 placings of 2 pairs of endings, and has a work of separation of 3.39 J/m² for this one", "Hf₅Al₃N ends, before relaxing and in one cell of its face, in Al₂, Hf₂ at 0.5 Å, Hf₂ at 1.2 Å, Hf₂Al₂N₂ at 2.8 Å", "ScGe₂ ends, before relaxing and in one cell of its face, in Ge₂, Sc at 2.2 Å, Ge at 2.9 Å"], "other_endings": ["in the same DFT with ScGe₂ ending in Sc, Ge at 0.7 Å, Ge at 2.4 Å, which ranks 1.33 J/m² behind: contact potential −1.79 eV and work of separation 2.00 J/m², with a bare work function of 2.92 eV for ScGe₂ and Ge–Al nearest across (its joined cell's furthest atom, of Ge, moved 1.13 Å)"], "bonding": "shortest distance across 2.42 Å (Ge–Al, the film's atom first); contacts within 1.17 times their covalent radii and 0.7 Å of both atoms' shortest: Ge–Al 11.1 per nm² at 2.42–2.68 Å, Ge–Hf 21.0 per nm² at 2.71–3.10 Å", "structure": {"cell_A": [[0.0, 8.031, 0.0], [-11.257, 0.0, 0.0], [0.0, 0.0, 40.32]], "symbols": "Al Al Hf Hf Hf Hf Hf Hf Al Al N N Hf Hf Hf Hf Al Al Al Al Hf Hf Hf Hf Hf Hf Al Al N N Hf Hf Hf Hf Al Al Al Al Hf Hf Hf Hf Hf Hf Al Al N N Hf Hf Hf Hf Al Al Al Al Hf Hf Hf Hf Hf Hf Al Al N N Hf Hf Hf Hf Al Al Sc Ge Ge Sc Ge Ge Sc Ge Ge Sc Ge Ge Sc Ge Ge Sc Ge Ge Sc Ge Ge Sc Ge Ge Sc Ge Ge Sc Ge Ge Sc Ge Ge Sc Ge Ge Sc Ge Ge Sc Ge Ge Sc Ge Ge Sc Ge Ge Sc Ge Ge Sc Ge Ge Sc Ge Ge Sc Ge Ge Sc Ge Ge Sc Ge Ge Sc Ge Ge Sc Ge Ge", "substrate_atoms": 72, "positions_from_the_learned_potential_A": [[-1.4, 5.57, 6.78], [-4.21, 2.46, 6.78], [-5.63, 0.0, 7.36], [-2.81, 0.0, 7.36], [-4.22, 4.93, 8.17], [-1.41, 3.1, 8.16], [-1.4, 5.83, 9.67], [-4.22, 2.2, 9.67], [-1.41, 0.77, 9.69], [-4.22, 7.26, 9.69], [-5.63, 4.01, 9.71], [-2.81, 4.01, 9.7], [-1.4, 3.11, 11.28], [-4.22, 4.92, 11.28], [-5.63, 0.0, 12.01], [-2.81, 0.0, 12.01], [-4.22, 2.39, 12.5], [-1.41, 5.64, 12.5], [-1.41, 1.62, 13.84], [-4.22, 6.41, 13.84], [-5.63, 4.02, 14.33], [-2.81, 4.02, 14.33], [-4.22, 0.93, 15.09], [-1.41, 7.12, 15.06], [-1.42, 1.81, 16.65], [-4.22, 6.23, 16.65], [-1.51, 4.78, 16.66], [-4.22, 3.26, 16.73], [-5.62, 0.01, 16.65], [-2.82, 0.01, 16.64], [-1.39, 7.09, 18.19], [-4.23, 0.9, 18.27], [-5.69, 3.93, 19.13], [-2.76, 3.93, 19.12], [-4.22, 6.33, 19.37], [-1.28, 1.6, 19.35], [-7.03, 5.57, 6.78], [-9.84, 2.46, 6.78], [-11.26, 0.0, 7.36], [-8.44, 0.0, 7.36], [-9.85, 4.93, 8.17], [-7.03, 3.1, 8.16], [-7.03, 5.83, 9.67], [-9.85, 2.2, 9.67], [-7.04, 0.77, 9.69], [-9.85, 7.26, 9.69], [-11.26, 4.01, 9.71], [-8.44, 4.01, 9.7], [-7.03, 3.11, 11.28], [-9.85, 4.92, 11.28], [0.0, 0.0, 12.01], [-8.44, 0.0, 12.01], [-9.85, 2.39, 12.5], [-7.04, 5.64, 12.5], [-7.04, 1.62, 13.84], [-9.85, 6.41, 13.84], [0.0, 4.02, 14.33], [-8.44, 4.02, 14.33], [-9.85, 0.9, 15.06], [-7.02, 7.12, 15.06], [-7.02, 1.81, 16.65], [-9.85, 6.22, 16.62], [-6.94, 4.78, 16.66], [-9.85, 3.23, 16.6], [-0.0, 0.01, 16.62], [-8.44, 0.0, 16.61], [-7.06, 7.09, 18.19], [-9.85, 0.98, 18.19], [-11.22, 4.1, 18.88], [-8.49, 4.1, 18.88], [-9.85, 6.54, 19.28], [-7.17, 1.59, 19.35], [-2.35, 3.85, 33.54], [-0.48, 5.85, 33.39], [-2.35, 5.85, 31.55], [-0.47, 7.86, 30.8], [-0.47, 5.85, 28.67], [-2.35, 7.86, 28.64], [-2.35, 5.85, 26.46], [-0.47, 3.85, 25.82], [-2.32, 7.86, 24.13], [-0.47, 5.87, 23.41], [-0.26, 7.84, 20.89], [-2.06, 5.97, 20.95], [-2.35, 7.86, 33.54], [-0.48, 1.84, 33.39], [-2.35, 1.83, 31.55], [-0.47, 3.84, 30.8], [-0.47, 1.84, 28.67], [-2.35, 3.85, 28.64], [-2.35, 1.84, 26.46], [-0.47, 7.86, 25.82], [-2.35, 3.87, 24.14], [-0.45, 1.8, 23.35], [-0.75, 3.76, 21.43], [-2.67, 1.97, 21.35], [-6.1, 3.85, 33.54], [-4.23, 5.85, 33.39], [-6.1, 5.85, 31.55], [-4.23, 7.86, 30.8], [-4.22, 5.85, 28.67], [-6.1, 7.86, 28.64], [-6.1, 5.85, 26.46], [-4.22, 3.85, 25.82], [-6.13, 7.86, 24.13], [-4.22, 5.94, 23.42], [-4.22, 7.94, 21.32], [-6.38, 5.97, 20.95], [-6.1, 7.86, 33.54], [-4.23, 1.84, 33.39], [-6.1, 1.83, 31.55], [-4.23, 3.84, 30.8], [-4.22, 1.84, 28.67], [-6.1, 3.85, 28.64], [-6.1, 1.84, 26.46], [-4.22, 7.86, 25.82], [-6.1, 3.87, 24.14], [-4.22, 1.82, 23.61], [-4.22, 4.03, 21.47], [-5.76, 1.98, 21.34], [-9.86, 3.85, 33.54], [-7.98, 5.85, 33.39], [-9.85, 5.85, 31.55], [-7.98, 7.86, 30.8], [-7.98, 5.85, 28.67], [-9.85, 7.86, 28.64], [-9.85, 5.85, 26.46], [-7.98, 3.85, 25.82], [-9.85, 7.86, 24.12], [-7.98, 5.87, 23.41], [-8.18, 7.84, 20.9], [-9.85, 5.25, 21.34], [-9.86, 7.86, 33.54], [-7.98, 1.84, 33.39], [-9.85, 1.83, 31.55], [-7.98, 3.84, 30.8], [-7.98, 1.84, 28.67], [-9.85, 3.85, 28.64], [-9.85, 1.84, 26.46], [-7.98, 7.86, 25.82], [-9.85, 3.81, 24.15], [-7.99, 1.8, 23.34], [-7.69, 3.76, 21.43], [-9.85, 2.24, 20.82]], "relaxed_positions_A": [[-1.4, 5.57, 6.78], [-4.21, 2.46, 6.78], [-5.63, 0.0, 7.36], [-2.81, 0.0, 7.36], [-4.22, 4.93, 8.17], [-1.41, 3.1, 8.16], [-1.4, 5.83, 9.67], [-4.22, 2.2, 9.67], [-1.41, 0.77, 9.69], [-4.22, 7.26, 9.69], [-5.63, 4.01, 9.71], [-2.81, 4.01, 9.7], [-1.4, 3.11, 11.28], [-4.22, 4.92, 11.28], [-5.63, 0.0, 12.01], [-2.81, 0.0, 12.01], [-4.22, 2.39, 12.5], [-1.41, 5.64, 12.5], [-1.41, 1.62, 13.84], [-4.22, 6.41, 13.84], [-5.63, 4.02, 14.33], [-2.81, 4.02, 14.33], [-4.22, 0.92, 15.09], [-1.42, 7.12, 15.07], [-1.42, 1.81, 16.66], [-4.22, 6.23, 16.65], [-1.5, 4.76, 16.65], [-4.22, 3.28, 16.72], [-5.62, -0.0, 16.63], [-2.82, -0.0, 16.63], [-1.4, 7.1, 18.2], [-4.22, 0.89, 18.24], [-5.68, 3.95, 19.12], [-2.76, 3.95, 19.12], [-4.22, 6.35, 19.4], [-1.3, 1.62, 19.35], [-7.03, 5.57, 6.78], [-9.84, 2.46, 6.78], [-11.26, 0.0, 7.36], [-8.44, 0.0, 7.36], [-9.85, 4.93, 8.17], [-7.03, 3.1, 8.16], [-7.03, 5.83, 9.67], [-9.85, 2.2, 9.67], [-7.04, 0.77, 9.69], [-9.85, 7.26, 9.69], [-11.26, 4.01, 9.71], [-8.44, 4.01, 9.7], [-7.03, 3.11, 11.28], [-9.85, 4.92, 11.28], [0.0, 0.0, 12.01], [-8.44, 0.0, 12.01], [-9.85, 2.39, 12.5], [-7.04, 5.64, 12.5], [-7.04, 1.62, 13.84], [-9.85, 6.41, 13.84], [0.0, 4.02, 14.33], [-8.44, 4.02, 14.33], [-9.85, 0.91, 15.08], [-7.02, 7.12, 15.07], [-7.03, 1.81, 16.66], [-9.85, 6.24, 16.64], [-6.94, 4.76, 16.65], [-9.85, 3.25, 16.61], [-0.0, 0.01, 16.65], [-8.44, 0.01, 16.65], [-7.04, 7.1, 18.2], [-9.85, 1.0, 18.21], [-11.22, 4.1, 18.89], [-8.48, 4.1, 18.89], [-9.85, 6.55, 19.34], [-7.14, 1.62, 19.35], [-2.35, 3.83, 33.6], [-0.47, 5.83, 33.45], [-2.35, 5.83, 31.61], [-0.47, 7.84, 30.86], [-0.47, 5.83, 28.73], [-2.35, 7.84, 28.7], [-2.35, 5.84, 26.52], [-0.47, 3.83, 25.88], [-2.31, 7.85, 24.19], [-0.45, 5.86, 23.46], [-0.28, 7.87, 20.92], [-2.07, 5.99, 20.96], [-2.35, 7.84, 33.6], [-0.47, 1.82, 33.45], [-2.35, 1.82, 31.61], [-0.47, 3.82, 30.86], [-0.47, 1.82, 28.73], [-2.35, 3.83, 28.7], [-2.35, 1.82, 26.52], [-0.47, 7.84, 25.88], [-2.34, 3.86, 24.21], [-0.44, 1.8, 23.38], [-0.75, 3.78, 21.47], [-2.65, 1.97, 21.35], [-6.1, 3.83, 33.6], [-4.23, 5.83, 33.45], [-6.1, 5.83, 31.61], [-4.22, 7.84, 30.86], [-4.22, 5.83, 28.73], [-6.1, 7.84, 28.7], [-6.1, 5.84, 26.52], [-4.22, 3.83, 25.88], [-6.13, 7.85, 24.19], [-4.22, 5.93, 23.44], [-4.22, 7.94, 21.38], [-6.37, 5.99, 20.96], [-6.1, 7.84, 33.6], [-4.23, 1.82, 33.45], [-6.1, 1.82, 31.61], [-4.22, 3.82, 30.86], [-4.22, 1.82, 28.73], [-6.1, 3.83, 28.7], [-6.1, 1.82, 26.52], [-4.22, 7.84, 25.88], [-6.1, 3.86, 24.21], [-4.22, 1.78, 23.61], [-4.22, 3.99, 21.5], [-5.79, 1.97, 21.35], [-9.85, 3.83, 33.6], [-7.98, 5.83, 33.45], [-9.85, 5.83, 31.61], [-7.98, 7.84, 30.86], [-7.97, 5.83, 28.73], [-9.85, 7.84, 28.7], [-9.85, 5.84, 26.52], [-7.97, 3.83, 25.88], [-9.85, 7.84, 24.17], [-7.99, 5.86, 23.46], [-8.16, 7.87, 20.92], [-9.85, 5.23, 21.37], [-9.85, 7.84, 33.6], [-7.98, 1.82, 33.45], [-9.85, 1.82, 31.61], [-7.98, 3.82, 30.86], [-7.97, 1.82, 28.73], [-9.85, 3.83, 28.7], [-9.85, 1.82, 26.52], [-7.97, 7.84, 25.88], [-9.85, 3.8, 24.23], [-8.0, 1.8, 23.38], [-7.7, 3.78, 21.47], [-9.85, 2.18, 20.87]], "largest_force_eV_per_A": 0.022}, "run_times": ["structure search with the learned potential PET-MAD and D3 (144 atoms): 165 s on 16 vCPUs (Intel Xeon).", "r²SCAN+rVV10 relaxation of a slab in our DFT code, 5 runs (72 to 144 atoms): 94 to 1,051 s each on 16 vCPUs (Intel Xeon).", "r²SCAN+rVV10 single point of a slab in our DFT code, 2 runs (144 atoms): 224 to 250 s each on 60 vCPUs (Intel Xeon).", "r²SCAN+rVV10 single point of a slab in our DFT code, 3 runs (72 atoms): 42 to 286 s each on 16 vCPUs (Intel Xeon)."]}